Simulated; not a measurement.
{"material": "amorphous Sb₃₂Te₅₅Se₁₃", "nominal_atomic_percent": {"Sb": 32.0, "Se": 13.0, "Te": 55.0}, "how_its_cells_were_made": "A learned potential (a NEP) cooled 6 melts of about 100 atoms (starting temperature 1200 K) at 0.7 to 2.1 K/ps, under 0.3 GPa, and another, PET-MAD, annealed them. VASP, in r²SCAN+rVV10 without spin, then relaxed each glass's atoms and volume at 0 K. The melts were cooled under a load, which was chosen to bring six trial glasses near their measured densities. So fast a quench leaves more disorder than a real glass has, and the composition may really crystallise or unmix.", "cell": "Number 4 of 4. One cell's values scatter about the glass's.", "atoms_in_the_cell": {"Sb": 32, "Se": 13, "Te": 55}, "structure": {"method": "A learned potential's quench, last relaxed in r²SCAN+rVV10 by our DFT code.", "cubic_cell_side_angstrom": 15.11, "positions_angstrom": {"Sb": [[2.22, 14.45, 12.59], [0.05, 3.7, 2.39], [8.41, 6.68, 8.78], [5.51, 11.04, 10.83], [1.94, 2.79, 14.32], [3.2, 2.11, 7.66], [12.3, 6.24, 8.65], [0.08, 10.0, 3.39], [1.84, 7.01, 1.43], [7.25, 9.19, 2.99], [7.68, 11.63, 7.46], [8.88, 13.45, 10.96], [13.25, 14.92, 4.48], [11.09, 14.16, 7.84], [12.06, 3.45, 3.51], [13.14, 12.23, 1.28], [5.32, 2.14, 11.43], [3.12, 3.44, 4.99], [0.52, 6.24, 5.9], [5.33, 1.73, 2.05], [9.32, 6.21, 4.74], [12.87, 7.98, 1.09], [8.66, 5.02, 0.81], [12.14, 12.77, 12.46], [14.22, 11.53, 9.27], [4.81, 8.27, 7.53], [9.03, 0.64, 14.61], [4.05, 9.92, 0.65], [6.76, 12.32, 14.45], [4.95, 5.45, 14.22], [13.47, 0.91, 14.52], [6.32, 13.15, 3.8]], "Se": [[7.22, 0.03, 2.06], [7.15, 14.63, 13.13], [6.71, 9.2, 9.08], [6.54, 9.13, 0.44], [10.4, 12.03, 9.16], [6.63, 13.16, 9.45], [3.05, 6.04, 5.55], [9.41, 7.83, 2.55], [11.9, 5.89, 4.27], [14.99, 6.65, 3.38], [14.19, 13.51, 13.98], [4.49, 12.13, 13.19], [3.26, 7.38, 14.1]], "Te": [[4.03, 0.89, 14.28], [3.42, 4.19, 12.11], [11.07, 8.77, 14.15], [6.37, 5.53, 2.59], [12.31, 4.26, 15.07], [14.02, 2.99, 8.48], [0.1, 9.58, 0.51], [6.21, 3.35, 4.32], [11.43, 1.71, 5.7], [12.29, 9.98, 3.2], [12.78, 4.14, 11.07], [11.67, 14.56, 2.08], [0.25, 1.51, 12.25], [1.01, 9.12, 6.4], [3.21, 0.49, 3.67], [3.85, 6.43, 9.56], [5.34, 11.16, 5.88], [5.47, 3.44, 8.82], [9.61, 2.82, 2.29], [12.43, 12.6, 5.85], [10.96, 1.08, 12.51], [10.12, 4.65, 7.67], [9.21, 1.07, 9.94], [8.57, 14.09, 6.06], [4.47, 12.56, 1.69], [14.61, 5.69, 14.56], [9.54, 8.54, 6.43], [4.92, 0.38, 6.06], [6.91, 6.79, 12.66], [7.44, 1.17, 7.54], [0.62, 0.99, 1.37], [3.24, 11.96, 8.4], [0.32, 12.79, 3.08], [12.25, 8.62, 6.86], [2.86, 4.26, 1.94], [0.23, 8.58, 9.02], [1.24, 12.86, 6.67], [1.52, 11.98, 10.68], [7.76, 4.78, 10.99], [8.6, 11.65, 2.99], [10.52, 11.72, 14.62], [11.04, 5.94, 12.83], [10.78, 7.75, 10.51], [3.47, 8.63, 3.11], [13.49, 14.37, 9.76], [6.51, 6.25, 6.52], [0.22, 0.17, 7.76], [7.93, 10.68, 12.25], [0.21, 3.09, 5.16], [1.22, 4.46, 8.93], [3.61, 0.17, 10.3], [15.11, 5.58, 11.56], [7.42, 2.98, 14.35], [2.45, 8.49, 10.75], [13.34, 10.36, 11.73]]}}, "density": {"method": "The volume that VASP's r²SCAN+rVV10 gave after the learned potential's quench.", "known_error": "It was about 4% under the measured density in 32 chalcogenide glasses and films.", "g_per_cm3": 5.75}, "thermal_conductivity": {"method": "Calculated by the harmonic theory of Allen and Feldman, in r²SCAN+rVV10 without spin, by our plane-wave PAW DFT code. That relaxed the cell's atoms again at its volume, to 0.003 eV/Å, and found its force constants by perturbation theory, at 300 eV and Γ. They were interpolated to 4×4×4 wavevectors. The long-ranged forces of the Born charges are left out in this cell, where the filled and empty levels at that k-point, which may be a defect's, lie within 0.5 eV, and the levels there are smeared by 0.05 eV. A mode's diffusivity sums its couplings to the others by the heat flux, and we gave that sum's delta function a Gaussian's standard deviation of 0.27 meV, which is four spacings of the lower half of the modes. The modes have Bose–Einstein statistics, and the structure is frozen at every temperature. Anharmonicity, the long free paths of sound waves, any electrons' heat and a film's interfaces are left out.", "known_error": "It usually reads low, and it failed its check on changes. For about 35 chalcogenide glasses and films at room temperature, it gave a median of about 0.75 of the measured value, and 0.6 to 1.15 for eight in ten. Most bulk selenides read about 0.7, as did Ge₂Sb₂Te₅, the best-measured film, while one laboratory's films and two Te-rich glasses mostly read high. It followed the changes among bulk Ge–Ga–Se glasses, but among like tellurides it did worse than assuming none. Other temperatures are unchecked, and many such glasses soften or crystallise below 600 K.", "at_300_k_w_per_m_k": 0.161, "along_x_y_and_z_at_300_k_w_per_m_k": [0.144, 0.16, 0.18], "by_temperature_w_per_m_k": {"100 K": 0.151, "150 K": 0.157, "200 K": 0.16, "250 K": 0.161, "300 K": 0.161, "400 K": 0.162, "500 K": 0.162, "600 K": 0.163}}, "notes_on_the_results": {"remarks": ["1 of the 6 melts showed Bragg peaks at first, and ended amorphous only when cooled again, faster.", "2 of the 6 melts ended with crystallites or stacked layers, and are left out."]}, "run_times": ["r²SCAN+rVV10 relaxation, perturbation theory and Allen–Feldman sums in our DFT code (100 atoms): 3,019 s on 16 vCPUs (AMD EPYC)."]}